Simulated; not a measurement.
{"formula": "MgS", "space_group": "F-43m", "property": "relaxed structure and ground state", "method": {"name": "r²SCAN+D4", "program": "dft", "in_general": "The crystal is relaxed with density functional theory in a plane-wave PAW code, using r²SCAN+D4, with spin. That is r²SCAN, a meta-GGA functional, with the D4 correction for dispersion forces. DFT starts from a learned potential's guess (PET-MAD or PET-OMat) where that lies near the starting structure, and from the starting structure too where the guess goes far. A few collinear magnetic orders are tried wherever a moment survives, and the relaxation keeps the starting symmetry unless such an order lowers it. All this is at 0 K, for perfectly ordered crystals, without zero-point energy, spin–orbit coupling or a Hubbard U. D4 adds an attraction between pairs of atoms, whose strength goes by their elements, their numbers of neighbours and their estimated charges, and a term for triples. For many elements the pairs' strength can change abruptly with the number of neighbours, which put steps of up to 40 meV per atom in the energies of their measured crystals as we scaled the cells. Such steps turned up with Be, Na, Mg, K, Ca, Cr, Mn, Fe, Co, Ni, Rb, Sr, Tc, Ru, Pd, In, Sn, Cs, Ba, Eu, Re, Os, Tl and Pb, though seldom with some of them. Smaller ones, of up to about 7 meV per atom, also turned up with some of the other elements, most often Mo and W."}, "notes": ["The dispersion term of r²SCAN+D4 can change abruptly with an atom's number of neighbours. As we scaled measured crystals' cells, this put steps of up to 29 meV per atom in the energies of some with Mg. We didn't check this crystal or its elements' references for such a step. One could make its cell and energy wrong."], "values": {"volume_Å3_per_atom": 22.46, "density_g_per_cm3": 2.08, "formation_energy_eV_per_atom": -1.67, "band_gap_eV": 4.19, "least_direct_gap_eV": 4.19, "magnetic_order": "none"}, "structure": {"cell": {"a": 5.643}, "sites": [["Mg", "4a", 0, 0, 0], ["S", "4c", 0.25, 0.25, 0.25]], "relaxed_in": "r²SCAN+D4", "starting_structure": "a calculated one from the Open Quantum Materials Database", "before_relaxation": {"space_group": "F-43m", "cell": {"a": 5.68}, "sites": [["Mg", "4a", 0, 0, 0], ["S", "4c", 0.25, 0.25, 0.25]]}}, "notes_on_the_results": {"notes": ["Relaxed MgS: space group F-43m, 2 atoms in the primitive cell, 22.46 Å³ per atom, 2.08 g/cm³", "Neighbours: Mg has 4 S at 2.44 Å [MgS₄ tetrahedron]. S has 4 Mg at 2.44 Å. The shortest Mg–Mg distance is 3.99 Å.", "Formation energy: −1.670 eV per atom, from hcp Mg (space group P6_3/mmc) and orthorhombic S₈ (space group Fddd).", "Magnetism: no moments survive from a start with parallel spins.", "Band gap (r²SCAN+D4): 4.19 eV, direct, at Γ."]}, "run_times": {"this_calculation": ["r²SCAN+D4 single point, 2 runs (2 atoms): 3 s (1,024 k-points) and 4 s (6×6×6 k-mesh, spin-polarised) on 4 vCPUs (AMD EPYC).", "r²SCAN+D4 relaxation (2 atoms, 6×6×6 k-mesh, 4 steps): 3 s on 4 vCPUs (AMD EPYC).", "r²SCAN+D4 single point with band energies, 2 runs (2 atoms, 6×6×6 k-mesh): 3 s (bands at 68 k-points) and 3 s (bands at 9 k-points) on 4 vCPUs (AMD EPYC).", "Together these used 64 vCPU-seconds."]}}